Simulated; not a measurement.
{"formula": "La3YGa4", "space_group": "P4/mmm", "property": "relaxed structure and formation energy", "method": {"name": "r²SCAN", "program": "dft", "known_error": "On alloys and other crystals with few anions or none in our tests, it missed measured formation enthalpies by 0.05 eV per atom and volumes by 1.5% on average. Its competing phases and elements may have used any of our builds. Put on one zero, their energies agreed within 0.13 meV per atom in nine of ten, but about one magnetic run in fifty ended in another state."}, "notes": ["A learned potential took the relaxation's first steps, and DFT finished it. No distortion of lower symmetry was looked for, except any that an order of spins or orbitals brings, so the crystal may be unstable against one.", "The hull is built from a list of measured and predicted phases of these elements, in the same method. Most of those were relaxed by a learned potential and then loosely by DFT, which in a few left the potential's cell as it was.", "In our tests the cohesive energies of 22 transition metals missed by 0.4 eV per atom on average, and a compound carries its elements' errors in proportion.", "The states at the Fermi level are averaged over about 0.1 eV.", "A label such as La1 counts that element's sites, in the structure's order.", "The formation energy is relative to double hcp La, hcp Y (ferromagnetic in r²SCAN, unlike the real metal; the moments lower that metal by about 40 meV per Y atom) and α-Ga.", "Our list of phases has no other structure of this formula, so none was compared."], "structure": {"cell": {"a": 3.707, "c": 14.997}, "sites": [["La", "1a", 0, 0, 0], ["La", "2g", 0, 0, 0.2575], ["Y", "1b", 0, 0, 0.5], ["Ga", "2h", 0.5, 0.5, 0.1292], ["Ga", "2h", 0.5, 0.5, 0.3916]], "relaxed_in": "r²SCAN", "before_relaxation": {"source": "a calculated one from the Alexandria database", "space_group": "P4/mmm", "cell": {"a": 3.712, "c": 14.98}, "sites": [["La", "1a", 0, 0, 0], ["La", "2g", 0, 0, 0.2564], ["Y", "1b", 0, 0, 0.5], ["Ga", "2h", 0.5, 0.5, 0.1282], ["Ga", "2h", 0.5, 0.5, 0.3897]]}}, "values": {"formation_energy_eV_per_atom": -0.634, "energy_above_hull_meV_per_atom": 75, "cohesive_energy_eV_per_atom": 4.04, "band_gap_eV": 0.0, "states_at_fermi_level_per_eV_per_atom": 0.42, "unenhanced_sommerfeld_coefficient_mJ_per_K2_per_mol_of_atoms": 0.98, "density_g_per_cm3": 6.32, "volume_Å3_per_atom": 25.75, "magnetic_order": "none", "dimensions_of_bonding": 3, "is_polar": false, "nearest_neighbours_Å": {"Y–Ga": 3.08, "La–Ga": 3.25}, "neighbours": {"La1": "8 Ga at 3.26 Å and 6 La (4 at 3.71 and 2 at 3.86 Å)", "La2": "8 Ga (4 at 3.25 and 4 at 3.30 Å), 1 Y at 3.64 Å and 5 La (4 at 3.71 and 1 at 3.86 Å)", "Y": "8 Ga at 3.08 Å and 2 La at 3.64 Å", "Ga1": "8 La (4 at 3.25 and 4 at 3.26 Å)", "Ga2": "4 Y at 3.08 Å, 1 Ga at 3.25 Å and 4 La at 3.30 Å"}, "shortest_distances_of_other_pairs_Å": {"Y–Y": 3.71}, "lowest_mixture_of_other_formulas": [{"formula": "LaGa", "space_group": "Cmcm", "share_of_atoms": 0.75, "formation_energy_eV_per_atom": -0.69, "structure_is_from": "the Materials Project"}, {"formula": "YGa", "space_group": "Cmcm", "share_of_atoms": 0.25, "formation_energy_eV_per_atom": -0.764, "structure_is_from": "the Materials Project"}], "energy_above_that_mixture_meV_per_atom": 75}, "notes_on_the_results": {"notes": ["No lower state came from starting with parallel spins."]}, "run_times": {"relaxation_and_ground_state": ["The learned potential PET-MAD, first guess at the structure, which DFT may not use (8 atoms): 13 s on 4 vCPUs (AMD EPYC).", "r²SCAN single point, 5 runs (8 atoms): from 10 s (196 k-points, light settings) to 19 s (484 k-points) on 4 vCPUs (AMD EPYC), summing to 78 s.", "r²SCAN relaxation (8 atoms, 196 k-points, 5 steps): 20 s on 4 vCPUs (AMD EPYC).", "r²SCAN single point with band energies (8 atoms, 256 k-points, bands at 123 k-points): 10 s on 16 vCPUs (AMD EPYC).", "Together these used 10 vCPU-minutes."]}}